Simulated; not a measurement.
{"formula": "Mg9In2Bi", "space_group": "P4/mmm", "property": "electric field gradients and quadrupole couplings", "method": {"name": "r²SCAN", "program": "dft", "known_error": "In our tests on 74 crystals, 83 quadrupole couplings of various elements lay typically 10% from the measured ones, and within 25% four times in five, though small ones can be far off."}, "notes": ["The gradients are for atoms at rest. Vzz is the tensor's principal value of largest size. A coupling is the size of eQVzz/h, for the isotope's tabulated quadrupole moment Q (Stone, IAEA, INDC(NDS)-0833, 2021, and for Bi arXiv:2503.19488). A site's number counts its element's sites in the structure's order. The gradients are calculated with harder PAW data than usual, which can change the gradients at elements other than Bi by about a tenth.", "Spin–orbit coupling is left out, which can move the gradients at and beside In and Bi. In our tests it moved some heavy elements' by next to nothing, and Bi's in Bi₂Se₃ by over half."], "caution": "Some of these results are doubtful; see the notes after them.", "values": {"sites": {"Mg1": {"Vzz_1e21_V_per_m2": -0.6, "asymmetry": 0.0, "isotope": "25Mg", "quadrupole_coupling_size_MHz": 2.89, "highest_NQR_line_MHz": 0.868}, "Mg2": {"Vzz_1e21_V_per_m2": null}, "Mg3": {"Vzz_1e21_V_per_m2": -0.09, "asymmetry": 0.0, "isotope": "25Mg", "quadrupole_coupling_size_MHz": 0.418, "highest_NQR_line_MHz": 0.125}, "Mg4": {"Vzz_1e21_V_per_m2": -0.41, "asymmetry": 0.42, "isotope": "25Mg", "quadrupole_coupling_size_MHz": 1.99, "highest_NQR_line_MHz": 0.578}, "In": {"Vzz_1e21_V_per_m2": -1.39, "asymmetry": 0.0, "isotope": "115In", "quadrupole_coupling_size_MHz": 26.0, "highest_NQR_line_MHz": 4.33}, "Bi": {"Vzz_1e21_V_per_m2": 3.7, "asymmetry": 0.0, "Vzz_axis": "along c", "isotope": "209Bi", "quadrupole_coupling_size_MHz": 37.7, "highest_NQR_line_MHz": 6.29}}}, "structure": {"cell": {"a": 4.492, "c": 13.557}, "sites": [["Mg", "1a", 0, 0, 0], ["Mg", "2e", 0, 0.5, 0.5], ["Mg", "2g", 0, 0, 0.3376], ["Mg", "4i", 0, 0.5, 0.177], ["In", "2h", 0.5, 0.5, 0.3378], ["Bi", "1c", 0.5, 0.5, 0]], "relaxed_in": "r²SCAN", "starting_structure": "a calculated one from the Alexandria database"}, "ground_state": {"method": "r²SCAN", "program": "dft", "energy_above_hull_meV_per_atom": 29, "magnetic_order": "none"}, "notes_on_the_results": {"notes": ["In 10²¹ V/m², Vzz comes out as −0.15 (asymmetry 0.93) at Mg2. That isn't given as a value, since it changes much with the k-points.", "By Löwdin's projections, Bi's p orbital along the axis of Vzz holds 1.53 electrons, and the two across it 1.54 each on average. These counts move charge from anions to cations, so they compare only between sites with like neighbours, and to about 0.03 electron. In our tests an imbalance of under 0.2 electron followed the gradient poorly.", "At Mg1, Mg3, Mg4 and In, a coarser mesh of k-points may change the gradient by up to a quarter, or by 0.04 × 10²¹ V/m² where it is small.", "Where the asymmetry is near 1, Vzz's sign and axis say little."]}, "run_times": {"this_property": ["r²SCAN single point with electric field gradients (12 atoms, 726 k-points, 800 eV cutoff): 21 s on 16 vCPUs (AMD EPYC).", "r²SCAN single point with electric field gradients (12 atoms, 324 k-points, 800 eV cutoff): 51 s on 4 vCPUs (AMD EPYC).", "r²SCAN single point (12 atoms, 324 k-points): 23 s on 4 vCPUs (AMD EPYC).", "Together these used 11 vCPU-minutes."]}}